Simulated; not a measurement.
{"material": "amorphous Nb₀.₉Sr₀.₁O₂.₃₅ on GaN", "family": "amorphous insulators on GaN and silicon carbide", "design": {"channel": "GaN", "host": "Nb", "guest": "Sr", "share": 0.1, "nitrogen": 0}, "what": "one periodic stack of amorphous Nb₀.₉Sr₀.₁O₂.₃₅ and GaN(0001), with two interfaces", "formula": "Ga120Nb28Sr3H18N120O82", "method": "Quenched from the melt with the learned potential PET-MAD, and partly relaxed in r²SCAN with the channel's inner planes held. The barriers use this stack's line-up, HSE06 edges for the channel, and dielectric-dependent PBE0 edges for the vibrating glass. The channel is two mirrored halves, whose backs are capped with hydrogen and face each other across a gap.", "check_against_measurements": {"summary": "Barriers for holes were compared with 18 photoemission values from three groups, mostly of simple oxides on GaN. A change of insulator within one group's values was 0.63 eV off, against 1.03 eV for predicting no change, but among the metal oxides alone it was hardly better than predicting no change. Barriers for electrons failed the same check (1.6 eV off, no better than no change), and oxynitrides, the interface's own dipole and the other properties are unchecked.", "properties": {"barrier for holes": {"bar": "missed, with an error in a change of 0.63 eV, where 0.5 was allowed and predicting no change gives 1.03", "least_change_taken_as_resolved": "0.65 eV"}}, "failed": {"barrier for electrons": "an error in a change of 1.63 eV, against a bar of 0.50 and 1.60 for predicting no change"}}, "known_limit": "Against 12 measured cases on GaN and SiC, ten of this method's conduction edges were within about 0.8 eV, as often high as low. MgO's was about 3 eV too low, and that of an oxide of Al and Ti 1.5 eV too high. So a change in the barrier for electrons between insulators was no better than predicting none.", "caveats": ["By our own rule, a cell is partly crystallised if its cations' strongest Bragg peak is over half a perfect crystal's. Glassy ones have 0.15 to 0.4 of it, and some lie between.", "The hybrid's gaps of these glasses can miss those of real films by about 2 eV either way. Silica's is 9.9 eV against a measured 8.9 (Afanas'ev and Stesmans, 2000), and MgO's barriers on GaN are 2.3 eV for holes and 0.1 for electrons, against a measured 1.2 and 2.8 (Supardan and colleagues, 2019)."], "quench_ps": 13.8, "partly_crystallised": false, "strongest_bragg_peak_of_the_cations": 0.21, "barriers_ev": {"electrons": 0.76, "holes": 1.335}, "r2scan_gap_at_one_k_point_ev": 2.323, "largest_force_left_ev_angstrom": 0.555, "structure_from_learned_potential": {"lattice_angstrom": [[9.567, 5.524, 0.0], [-9.567, 5.524, 0.0], [0.0, 0.0, 48.925]], "sites_fractional": [["Ga", 0.0005, 0.5039, 0.5737], ["Ga", 0.1668, 0.8371, 0.573], ["Ga", 0.9981, 0.0052, 0.5722], ["Ga", 0.166, 0.3374, 0.5727], ["Ga", 0.3344, 0.6721, 0.5734], ["Ga", 0.3316, 0.1688, 0.5725], ["Ga", 0.5007, 0.5047, 0.5737], ["Ga", 0.6687, 0.8395, 0.5728], ["Ga", 0.4998, 0.0016, 0.5737], ["Ga", 0.6642, 0.3349, 0.573], ["Ga", 0.8323, 0.673, 0.5748], ["Ga", 0.8286, 0.1701, 0.5734], ["N", 0.1668, 0.6698, 0.5598], ["N", 0.3336, 0.0029, 0.5604], ["N", 0.1661, 0.1711, 0.56], ["N", 0.3334, 0.5042, 0.5608], ["N", 0.5006, 0.836, 0.56], ["N", 0.4978, 0.3364, 0.5605], ["N", 0.6663, 0.6712, 0.56], ["N", 0.8322, 0.0057, 0.5593], ["N", 0.6639, 0.1687, 0.5596], ["N", 0.8328, 0.5046, 0.5615], ["N", 1.0, 0.8381, 0.5608], ["N", 0.9976, 0.3355, 0.5608], ["Ga", 0.167, 0.667, 0.5204], ["Ga", 0.3337, 0.0001, 0.5205], ["Ga", 0.1666, 0.1672, 0.5202], ["Ga", 0.3339, 0.501, 0.5207], ["Ga", 0.5002, 0.8337, 0.5204], ["Ga", 0.4999, 0.3339, 0.5205], ["Ga", 0.6668, 0.6674, 0.5206], ["Ga", 0.8327, 0.0006, 0.5201], ["Ga", 0.6662, 0.1665, 0.5203], ["Ga", 0.8334, 0.5009, 0.521], ["Ga", 0.9997, 0.8335, 0.5207], ["Ga", 0.9993, 0.3334, 0.5206], ["N", 0.0, 0.5, 0.5073], ["N", 0.1667, 0.8333, 0.5073], ["N", 0.0, 0.0, 0.5073], ["N", 0.1667, 0.3333, 0.5073], ["N", 0.3333, 0.6667, 0.5073], ["N", 0.3333, 0.1667, 0.5073], ["N", 0.5, 0.5, 0.5073], ["N", 0.6667, 0.8333, 0.5073], ["N", 0.5, 0.0, 0.5073], ["N", 0.6667, 0.3333, 0.5073], ["N", 0.8333, 0.6667, 0.5073], ["N", 0.8333, 0.1667, 0.5073], ["Ga", 0.0, 0.5, 0.4673], ["Ga", 0.1667, 0.8333, 0.4673], ["Ga", 0.0, 0.0, 0.4673], ["Ga", 0.1667, 0.3333, 0.4673], ["Ga", 0.3333, 0.6667, 0.4673], ["Ga", 0.3333, 0.1667, 0.4673], ["Ga", 0.5, 0.5, 0.4673], ["Ga", 0.6667, 0.8333, 0.4673], ["Ga", 0.5, 0.0, 0.4673], ["Ga", 0.6667, 0.3333, 0.4673], ["Ga", 0.8333, 0.6667, 0.4673], ["Ga", 0.8333, 0.1667, 0.4673], ["N", 0.1667, 0.6667, 0.4542], ["N", 0.3333, 1.0, 0.4542], ["N", 0.1667, 0.1667, 0.4542], ["N", 0.3333, 0.5, 0.4542], ["N", 0.5, 0.8333, 0.4542], ["N", 0.5, 0.3333, 0.4542], ["N", 0.6667, 0.6667, 0.4542], ["N", 0.8333, 1.0, 0.4542], ["N", 0.6667, 0.1667, 0.4542], ["N", 0.8333, 0.5, 0.4542], ["N", 0.0, 0.8333, 0.4542], ["N", 1.0, 0.3333, 0.4542], ["Ga", 0.1667, 0.6667, 0.4142], ["Ga", 0.3333, 1.0, 0.4142], ["Ga", 0.1667, 0.1667, 0.4142], ["Ga", 0.3333, 0.5, 0.4142], ["Ga", 0.5, 0.8333, 0.4142], ["Ga", 0.5, 0.3333, 0.4142], ["Ga", 0.6667, 0.6667, 0.4142], ["Ga", 0.8333, 1.0, 0.4142], ["Ga", 0.6667, 0.1667, 0.4142], ["Ga", 0.8333, 0.5, 0.4142], ["Ga", 0.0, 0.8333, 0.4142], ["Ga", 1.0, 0.3333, 0.4142], ["N", 0.0, 0.5, 0.4011], ["N", 0.1667, 0.8333, 0.4011], ["N", 0.0, 0.0, 0.4011], ["N", 0.1667, 0.3333, 0.4011], ["N", 0.3333, 0.6667, 0.4011], ["N", 0.3333, 0.1667, 0.4011], ["N", 0.5, 0.5, 0.4011], ["N", 0.6667, 0.8333, 0.4011], ["N", 0.5, 0.0, 0.4011], ["N", 0.6667, 0.3333, 0.4011], ["N", 0.8333, 0.6667, 0.4011], ["N", 0.8333, 0.1667, 0.4011], ["Ga", 0.0, 0.5, 0.3611], ["Ga", 0.1667, 0.8333, 0.3611], ["Ga", 0.0, 0.0, 0.3611], ["Ga", 0.1667, 0.3333, 0.3611], ["Ga", 0.3333, 0.6667, 0.3611], ["Ga", 0.3333, 0.1667, 0.3611], ["Ga", 0.5, 0.5, 0.3611], ["Ga", 0.6667, 0.8333, 0.3611], ["Ga", 0.5, 0.0, 0.3611], ["Ga", 0.6667, 0.3333, 0.3611], ["Ga", 0.8333, 0.6667, 0.3611], ["Ga", 0.8333, 0.1667, 0.3611], ["N", 0.1667, 0.6667, 0.3481], ["N", 0.3333, 1.0, 0.3481], ["N", 0.1667, 0.1667, 0.3481], ["N", 0.3333, 0.5, 0.3481], ["N", 0.5, 0.8333, 0.3481], ["N", 0.5, 0.3333, 0.3481], ["N", 0.6667, 0.6667, 0.3481], ["N", 0.8333, 1.0, 0.3481], ["N", 0.6667, 0.1667, 0.3481], ["N", 0.8333, 0.5, 0.3481], ["N", 0.0, 0.8333, 0.3481], ["N", 1.0, 0.3333, 0.3481], ["H", 0.3333, 1.0, 0.3272], ["H", 0.1667, 0.1667, 0.3272], ["H", 0.3333, 0.5, 0.3272], ["H", 0.5, 0.8333, 0.3272], ["H", 0.6667, 0.6667, 0.3272], ["H", 0.6667, 0.1667, 0.3272], ["H", 0.8333, 0.5, 0.3272], ["H", 0.0, 0.8333, 0.3272], ["H", 1.0, 0.3333, 0.3272], ["Ga", 0.9979, 0.5029, 0.9996], ["Ga", 0.1669, 0.836, 0.0029], ["Ga", 0.0005, 0.0021, 0.0008], ["Ga", 0.1696, 0.3379, 0.0011], ["Ga", 0.3308, 0.6666, 0.9994], ["Ga", 0.3366, 0.1704, 0.0013], ["Ga", 0.5039, 0.5027, 0.0003], ["Ga", 0.6666, 0.8348, 0.0002], ["Ga", 0.4967, 0.0005, 0.9991], ["Ga", 0.6691, 0.3358, 0.0023], ["Ga", 0.8328, 0.6693, 0.0003], ["Ga", 0.833, 0.17, 0.998], ["N", 0.1651, 0.6666, 0.014], ["N", 0.3337, 0.0028, 0.0139], ["N", 0.1685, 0.1695, 0.0132], ["N", 0.3358, 0.5027, 0.0127], ["N", 0.4982, 0.8344, 0.0119], ["N", 0.5026, 0.3366, 0.0138], ["N", 0.6672, 0.6702, 0.0142], ["N", 0.8332, 0.0041, 0.0123], ["N", 0.6665, 0.1641, 0.0127], ["N", 0.8352, 0.5049, 0.0138], ["N", 0.9992, 0.8368, 0.0134], ["N", 0.999, 0.3357, 0.0122], ["Ga", 0.1664, 0.6659, 0.0533], ["Ga", 0.3341, 0.0006, 0.0535], ["Ga", 0.167, 0.1669, 0.0532], ["Ga", 0.3341, 0.5008, 0.0529], ["Ga", 0.4996, 0.8334, 0.0524], ["Ga", 0.5005, 0.3342, 0.0535], ["Ga", 0.6669, 0.6671, 0.0533], ["Ga", 0.833, 0.0008, 0.0526], ["Ga", 0.6669, 0.1655, 0.0528], ["Ga", 0.8343, 0.5013, 0.0533], ["Ga", 0.9993, 0.8336, 0.0533], ["Ga", 0.9992, 0.3335, 0.0526], ["N", 0.0, 0.5, 0.0662], ["N", 0.1667, 0.8333, 0.0662], ["N", 0.0, 0.0, 0.0662], ["N", 0.1667, 0.3333, 0.0662], ["N", 0.3333, 0.6667, 0.0662], ["N", 0.3333, 0.1667, 0.0662], ["N", 0.5, 0.5, 0.0662], ["N", 0.6667, 0.8333, 0.0662], ["N", 0.5, 0.0, 0.0662], ["N", 0.6667, 0.3333, 0.0662], ["N", 0.8333, 0.6667, 0.0662], ["N", 0.8333, 0.1667, 0.0662], ["Ga", 0.0, 0.5, 0.1062], ["Ga", 0.1667, 0.8333, 0.1062], ["Ga", 0.0, 0.0, 0.1062], ["Ga", 0.1667, 0.3333, 0.1062], ["Ga", 0.3333, 0.6667, 0.1062], ["Ga", 0.3333, 0.1667, 0.1062], ["Ga", 0.5, 0.5, 0.1062], ["Ga", 0.6667, 0.8333, 0.1062], ["Ga", 0.5, 0.0, 0.1062], ["Ga", 0.6667, 0.3333, 0.1062], ["Ga", 0.8333, 0.6667, 0.1062], ["Ga", 0.8333, 0.1667, 0.1062], ["N", 0.1667, 0.6667, 0.1193], ["N", 0.3333, 1.0, 0.1193], ["N", 0.1667, 0.1667, 0.1193], ["N", 0.3333, 0.5, 0.1193], ["N", 0.5, 0.8333, 0.1193], ["N", 0.5, 0.3333, 0.1193], ["N", 0.6667, 0.6667, 0.1193], ["N", 0.8333, 1.0, 0.1193], ["N", 0.6667, 0.1667, 0.1193], ["N", 0.8333, 0.5, 0.1193], ["N", 0.0, 0.8333, 0.1193], ["N", 1.0, 0.3333, 0.1193], ["Ga", 0.1667, 0.6667, 0.1593], ["Ga", 0.3333, 1.0, 0.1593], ["Ga", 0.1667, 0.1667, 0.1593], ["Ga", 0.3333, 0.5, 0.1593], ["Ga", 0.5, 0.8333, 0.1593], ["Ga", 0.5, 0.3333, 0.1593], ["Ga", 0.6667, 0.6667, 0.1593], ["Ga", 0.8333, 1.0, 0.1593], ["Ga", 0.6667, 0.1667, 0.1593], ["Ga", 0.8333, 0.5, 0.1593], ["Ga", 0.0, 0.8333, 0.1593], ["Ga", 1.0, 0.3333, 0.1593], ["N", 0.0, 0.5, 0.1723], ["N", 0.1667, 0.8333, 0.1723], ["N", 0.0, 0.0, 0.1723], ["N", 0.1667, 0.3333, 0.1723], ["N", 0.3333, 0.6667, 0.1723], ["N", 0.3333, 0.1667, 0.1723], ["N", 0.5, 0.5, 0.1723], ["N", 0.6667, 0.8333, 0.1723], ["N", 0.5, 0.0, 0.1723], ["N", 0.6667, 0.3333, 0.1723], ["N", 0.8333, 0.6667, 0.1723], ["N", 0.8333, 0.1667, 0.1723], ["Ga", 0.0, 0.5, 0.2123], ["Ga", 0.1667, 0.8333, 0.2123], ["Ga", 0.0, 0.0, 0.2123], ["Ga", 0.1667, 0.3333, 0.2123], ["Ga", 0.3333, 0.6667, 0.2123], ["Ga", 0.3333, 0.1667, 0.2123], ["Ga", 0.5, 0.5, 0.2123], ["Ga", 0.6667, 0.8333, 0.2123], ["Ga", 0.5, 0.0, 0.2123], ["Ga", 0.6667, 0.3333, 0.2123], ["Ga", 0.8333, 0.6667, 0.2123], ["Ga", 0.8333, 0.1667, 0.2123], ["N", 0.1667, 0.6667, 0.2254], ["N", 0.3333, 1.0, 0.2254], ["N", 0.1667, 0.1667, 0.2254], ["N", 0.3333, 0.5, 0.2254], ["N", 0.5, 0.8333, 0.2254], ["N", 0.5, 0.3333, 0.2254], ["N", 0.6667, 0.6667, 0.2254], ["N", 0.8333, 1.0, 0.2254], ["N", 0.6667, 0.1667, 0.2254], ["N", 0.8333, 0.5, 0.2254], ["N", 0.0, 0.8333, 0.2254], ["N", 1.0, 0.3333, 0.2254], ["H", 0.3333, 1.0, 0.2463], ["H", 0.1667, 0.1667, 0.2463], ["H", 0.3333, 0.5, 0.2463], ["H", 0.5, 0.8333, 0.2463], ["H", 0.6667, 0.6667, 0.2463], ["H", 0.6667, 0.1667, 0.2463], ["H", 0.8333, 0.5, 0.2463], ["H", 0.0, 0.8333, 0.2463], ["H", 1.0, 0.3333, 0.2463], ["O", 0.5586, 0.4758, 0.871], ["Nb", 0.4843, 0.3495, 0.8378], ["O", 0.8671, 0.5258, 0.8706], ["O", 0.6765, 0.5488, 0.6612], ["Nb", 0.6667, 0.676, 0.9444], ["O", 0.9882, 0.1936, 0.6549], ["O", 0.4694, 0.0104, 0.9619], ["Nb", 0.7813, 0.6647, 0.8133], ["O", 0.9725, 0.0327, 0.6087], ["O", 0.1888, 0.5215, 0.6601], ["O", 0.3878, 0.9566, 0.8743], ["O", 0.1399, 0.0036, 0.6602], ["Nb", 0.7413, 0.5859, 0.8828], ["O", 0.3969, 0.2481, 0.9101], ["O", 0.5001, 0.6428, 0.9178], ["O", 0.9172, 0.7681, 0.6977], ["O", 0.3754, 0.1033, 0.7505], ["Nb", 0.2024, 0.8423, 0.8853], ["O", 0.8609, 0.5669, 0.7981], ["O", 0.1736, 0.3564, 0.6105], ["O", 0.068, 0.6879, 0.9109], ["O", 0.6069, 0.1882, 0.9189], ["Nb", 0.9783, 0.9402, 0.6885], ["Sr", 0.0951, 0.0776, 0.8172], ["O", 0.0929, 0.1707, 0.9083], ["O", 0.365, 0.65, 0.7072], ["O", 0.0303, 0.5246, 0.611], ["Nb", 0.2396, 0.6782, 0.6934], ["O", 0.5176, 0.5162, 0.6111], ["O", 0.476, 0.77, 0.8651], ["O", 0.0634, 0.1099, 0.7677], ["Nb", 0.4229, 0.1094, 0.9374], ["O", 0.2954, 0.304, 0.6588], ["O", 0.7653, 0.7232, 0.9079], ["O", 0.9985, 0.3843, 0.85], ["Sr", 0.8476, 0.5208, 0.6885], ["O", 0.7305, 0.7645, 0.7889], ["O", 0.3221, 0.7823, 0.915], ["O", 0.6689, 0.8244, 0.9623], ["O", 0.0203, 0.7913, 0.7485], ["Nb", 0.417, 0.0942, 0.7896], ["O", 0.3407, 0.805, 0.6585], ["O", 0.0331, 0.3057, 0.7255], ["O", 0.5979, 0.1618, 0.7872], ["O", 0.6584, 0.0104, 0.6519], ["O", 0.5864, 0.512, 0.816], ["Nb", 0.7158, 0.9272, 0.7929], ["Nb", 0.7685, 0.3464, 0.9311], ["O", 0.7946, 0.7079, 0.8505], ["Nb", 0.3063, 0.144, 0.6468], ["O", 0.7292, 0.4764, 0.9174], ["Nb", 0.0199, 0.1823, 0.9443], ["Nb", 0.0257, 0.4964, 0.8775], ["O", 0.0698, 0.6737, 0.6629], ["O", 0.8174, 0.682, 0.9633], ["O", 0.2914, 0.2389, 0.8579], ["O", 0.1592, 0.3255, 0.9627], ["Nb", 0.9844, 0.4321, 0.7454], ["O", 0.3414, 0.7011, 0.6112], ["Nb", 0.1564, 0.6802, 0.6311], ["Nb", 0.9481, 0.1393, 0.7467], ["O", 0.4706, 0.1456, 0.6556], ["Nb", 0.8443, 0.0295, 0.6326], ["O", 0.0798, 0.5842, 0.7723], ["Nb", 0.6531, 0.189, 0.6367], ["Nb", 0.4976, 0.8425, 0.6369], ["O", 0.253, 0.9933, 0.9174], ["Nb", 0.1534, 0.6822, 0.9456], ["O", 0.3646, 0.1862, 0.9639], ["O", 0.8239, 0.4146, 0.7354], ["O", 0.369, 0.222, 0.8063], ["O", 0.1544, 0.0308, 0.713], ["O", 0.5075, 0.9927, 0.6111], ["O", 0.6, 0.2882, 0.8405], ["O", 0.8045, 0.1645, 0.6116], ["O", 0.2748, 0.8512, 0.7139], ["O", 0.8423, 0.8995, 0.6585], ["O", 0.302, 0.1502, 0.6099], ["Nb", 0.1601, 0.352, 0.6472], ["O", 0.2904, 0.6538, 0.9627], ["O", 0.209, 0.5154, 0.8918], ["O", 0.6631, 0.0827, 0.8489], ["O", 0.0058, 0.034, 0.9627], ["O", 0.6499, 0.3057, 0.6098], ["O", 0.2359, 0.8921, 0.7784], ["O", 0.9108, 0.0201, 0.7144], ["O", 0.5448, 0.8685, 0.81], ["Nb", 0.0502, 0.7353, 0.7813], ["O", 0.1334, 0.959, 0.872], ["O", 0.1624, 0.8237, 0.6107], ["O", 0.1602, 0.8255, 0.965], ["O", 0.8148, 0.6904, 0.6114], ["O", 0.077, 0.5607, 0.7132], ["O", 0.5303, 0.5215, 0.9632], ["O", 0.9286, 0.3738, 0.9094], ["O", 0.7031, 0.3341, 0.9661], ["O", 0.9259, 0.279, 0.7716], ["O", 0.1536, 0.6928, 0.8615], ["Nb", 0.6584, 0.6439, 0.6343], ["O", 0.7508, 0.0092, 0.7587], ["Sr", 0.8097, 0.2862, 0.816], ["Nb", 0.2353, 0.1449, 0.8919], ["Nb", 0.2176, 0.9462, 0.736], ["O", 0.9867, 0.8244, 0.8077], ["O", 0.7709, 0.3059, 0.6608], ["O", 0.861, 0.1855, 0.9585], ["O", 0.9973, 0.5213, 0.9611], ["Nb", 0.3846, 0.6734, 0.8968], ["O", 0.3835, 0.9811, 0.8214], ["Nb", 0.4984, 0.9371, 0.8443], ["O", 0.5403, 0.7142, 0.6516], ["O", 0.8567, 0.0481, 0.8142], ["O", 0.6803, 0.8617, 0.611]]}, "structure_after_r2scan": {"lattice_angstrom": [[9.567, 5.524, 0.0], [-9.567, 5.524, 0.0], [0.0, 0.0, 48.925]], "sites_fractional": [["Ga", 0.0029, 0.5014, 0.5737], ["Ga", 0.1689, 0.834, 0.5737], ["Ga", 0.0001, 0.0024, 0.572], ["Ga", 0.1681, 0.3346, 0.5727], ["Ga", 0.3365, 0.6694, 0.5731], ["Ga", 0.3336, 0.1658, 0.5724], ["Ga", 0.5039, 0.5023, 0.5743], ["Ga", 0.6705, 0.8362, 0.5727], ["Ga", 0.5021, 0.9986, 0.574], ["Ga", 0.6665, 0.3319, 0.5733], ["Ga", 0.8348, 0.6704, 0.5745], ["Ga", 0.8309, 0.1667, 0.5736], ["N", 0.169, 0.6677, 0.5599], ["N", 0.3356, 0.9997, 0.5606], ["N", 0.1682, 0.1685, 0.56], ["N", 0.3361, 0.5015, 0.561], ["N", 0.5027, 0.8336, 0.5599], ["N", 0.5003, 0.334, 0.5608], ["N", 0.6685, 0.6686, 0.5601], ["N", 0.834, 0.003, 0.5594], ["N", 0.6662, 0.166, 0.5598], ["N", 0.8349, 0.5017, 0.5615], ["N", 0.0029, 0.8359, 0.5609], ["N", 0.9998, 0.3329, 0.5609], ["Ga", 0.1671, 0.6669, 0.5205], ["Ga", 0.3339, 0.9995, 0.5207], ["Ga", 0.1668, 0.167, 0.5202], ["Ga", 0.3343, 0.5007, 0.5208], ["Ga", 0.5005, 0.8336, 0.5204], ["Ga", 0.5003, 0.3338, 0.5207], ["Ga", 0.667, 0.667, 0.5206], ["Ga", 0.8329, 0.0005, 0.5201], ["Ga", 0.6664, 0.1662, 0.5204], ["Ga", 0.8336, 0.5005, 0.5211], ["Ga", 0.0003, 0.8333, 0.5208], ["Ga", 0.9995, 0.3331, 0.5207], ["N", 0.0, 0.5, 0.5073], ["N", 0.1667, 0.8333, 0.5073], ["N", 0.0, 0.0, 0.5073], ["N", 0.1667, 0.3333, 0.5073], ["N", 0.3333, 0.6667, 0.5073], ["N", 0.3333, 0.1667, 0.5073], ["N", 0.5, 0.5, 0.5073], ["N", 0.6667, 0.8333, 0.5073], ["N", 0.5, 0.0, 0.5073], ["N", 0.6667, 0.3333, 0.5073], ["N", 0.8333, 0.6667, 0.5073], ["N", 0.8333, 0.1667, 0.5073], ["Ga", 0.0, 0.5, 0.4673], ["Ga", 0.1667, 0.8333, 0.4673], ["Ga", 0.0, 0.0, 0.4673], ["Ga", 0.1667, 0.3333, 0.4673], ["Ga", 0.3333, 0.6667, 0.4673], ["Ga", 0.3333, 0.1667, 0.4673], ["Ga", 0.5, 0.5, 0.4673], ["Ga", 0.6667, 0.8333, 0.4673], ["Ga", 0.5, 0.0, 0.4673], ["Ga", 0.6667, 0.3333, 0.4673], ["Ga", 0.8333, 0.6667, 0.4673], ["Ga", 0.8333, 0.1667, 0.4673], ["N", 0.1667, 0.6667, 0.4542], ["N", 0.3333, 1.0, 0.4542], ["N", 0.1667, 0.1667, 0.4542], ["N", 0.3333, 0.5, 0.4542], ["N", 0.5, 0.8333, 0.4542], ["N", 0.5, 0.3333, 0.4542], ["N", 0.6667, 0.6667, 0.4542], ["N", 0.8333, 1.0, 0.4542], ["N", 0.6667, 0.1667, 0.4542], ["N", 0.8333, 0.5, 0.4542], ["N", 0.0, 0.8333, 0.4542], ["N", 1.0, 0.3333, 0.4542], ["Ga", 0.1667, 0.6667, 0.4142], ["Ga", 0.3333, 1.0, 0.4142], ["Ga", 0.1667, 0.1667, 0.4142], ["Ga", 0.3333, 0.5, 0.4142], ["Ga", 0.5, 0.8333, 0.4142], ["Ga", 0.5, 0.3333, 0.4142], ["Ga", 0.6667, 0.6667, 0.4142], ["Ga", 0.8333, 1.0, 0.4142], ["Ga", 0.6667, 0.1667, 0.4142], ["Ga", 0.8333, 0.5, 0.4142], ["Ga", 0.0, 0.8333, 0.4142], ["Ga", 1.0, 0.3333, 0.4142], ["N", 0.0, 0.5, 0.4011], ["N", 0.1667, 0.8333, 0.4011], ["N", 0.0, 0.0, 0.4011], ["N", 0.1667, 0.3333, 0.4011], ["N", 0.3333, 0.6667, 0.4011], ["N", 0.3333, 0.1667, 0.4011], ["N", 0.5, 0.5, 0.4011], ["N", 0.6667, 0.8333, 0.4011], ["N", 0.5, 0.0, 0.4011], ["N", 0.6667, 0.3333, 0.4011], ["N", 0.8333, 0.6667, 0.4011], ["N", 0.8333, 0.1667, 0.4011], ["Ga", 0.0, 0.5, 0.3611], ["Ga", 0.1667, 0.8333, 0.3611], ["Ga", 0.0, 0.0, 0.3611], ["Ga", 0.1667, 0.3333, 0.3611], ["Ga", 0.3333, 0.6667, 0.3611], ["Ga", 0.3333, 0.1667, 0.3611], ["Ga", 0.5, 0.5, 0.3611], ["Ga", 0.6667, 0.8333, 0.3611], ["Ga", 0.5, 0.0, 0.3611], ["Ga", 0.6667, 0.3333, 0.3611], ["Ga", 0.8333, 0.6667, 0.3611], ["Ga", 0.8333, 0.1667, 0.3611], ["N", 0.1667, 0.6667, 0.3481], ["N", 0.3333, 1.0, 0.3481], ["N", 0.1667, 0.1667, 0.3481], ["N", 0.3333, 0.5, 0.3481], ["N", 0.5, 0.8333, 0.3481], ["N", 0.5, 0.3333, 0.3481], ["N", 0.6667, 0.6667, 0.3481], ["N", 0.8333, 1.0, 0.3481], ["N", 0.6667, 0.1667, 0.3481], ["N", 0.8333, 0.5, 0.3481], ["N", 0.0, 0.8333, 0.3481], ["N", 1.0, 0.3333, 0.3481], ["H", 0.3333, 1.0, 0.3272], ["H", 0.1667, 0.1667, 0.3272], ["H", 0.3333, 0.5, 0.3272], ["H", 0.5, 0.8333, 0.3272], ["H", 0.6667, 0.6667, 0.3272], ["H", 0.6667, 0.1667, 0.3272], ["H", 0.8333, 0.5, 0.3272], ["H", 0.0, 0.8333, 0.3272], ["H", 1.0, 0.3333, 0.3272], ["Ga", 0.9968, 0.5002, 0.9999], ["Ga", 0.1641, 0.835, 0.0026], ["Ga", 0.9981, 0.0046, 0.9986], ["Ga", 0.1686, 0.3369, 0.0005], ["Ga", 0.3276, 0.6659, 0.0001], ["Ga", 0.3348, 0.1676, 0.001], ["Ga", 0.5014, 0.502, 0.0], ["Ga", 0.6653, 0.8337, 0.0001], ["Ga", 0.4965, 0.998, 0.0002], ["Ga", 0.6641, 0.3313, 0.0005], ["Ga", 0.8308, 0.6685, 1.0], ["Ga", 0.8335, 0.1687, 0.9988], ["N", 0.1612, 0.6657, 0.0144], ["N", 0.3324, 0.0003, 0.0141], ["N", 0.167, 0.1684, 0.0125], ["N", 0.3341, 0.5018, 0.0127], ["N", 0.4969, 0.8318, 0.0125], ["N", 0.5006, 0.3354, 0.0133], ["N", 0.6652, 0.6684, 0.0141], ["N", 0.832, 0.0027, 0.0124], ["N", 0.6662, 0.1642, 0.0129], ["N", 0.8305, 0.5002, 0.0127], ["N", 0.9969, 0.8384, 0.0126], ["N", 0.9999, 0.3348, 0.0127], ["Ga", 0.1658, 0.666, 0.0535], ["Ga", 0.3337, 0.0002, 0.0536], ["Ga", 0.1665, 0.1666, 0.0528], ["Ga", 0.3338, 0.5005, 0.0529], ["Ga", 0.4997, 0.833, 0.0527], ["Ga", 0.5005, 0.3341, 0.0531], ["Ga", 0.6665, 0.6669, 0.0532], ["Ga", 0.8332, 0.0005, 0.0526], ["Ga", 0.667, 0.1661, 0.0529], ["Ga", 0.8332, 0.5003, 0.0528], ["Ga", 0.9989, 0.8342, 0.0529], ["Ga", 0.9998, 0.3336, 0.0528], ["N", 0.0, 0.5, 0.0662], ["N", 0.1667, 0.8333, 0.0662], ["N", 0.0, 0.0, 0.0662], ["N", 0.1667, 0.3333, 0.0662], ["N", 0.3333, 0.6667, 0.0662], ["N", 0.3333, 0.1667, 0.0662], ["N", 0.5, 0.5, 0.0662], ["N", 0.6667, 0.8333, 0.0662], ["N", 0.5, 0.0, 0.0662], ["N", 0.6667, 0.3333, 0.0662], ["N", 0.8333, 0.6667, 0.0662], ["N", 0.8333, 0.1667, 0.0662], ["Ga", 0.0, 0.5, 0.1062], ["Ga", 0.1667, 0.8333, 0.1062], ["Ga", 0.0, 0.0, 0.1062], ["Ga", 0.1667, 0.3333, 0.1062], ["Ga", 0.3333, 0.6667, 0.1062], ["Ga", 0.3333, 0.1667, 0.1062], ["Ga", 0.5, 0.5, 0.1062], ["Ga", 0.6667, 0.8333, 0.1062], ["Ga", 0.5, 0.0, 0.1062], ["Ga", 0.6667, 0.3333, 0.1062], ["Ga", 0.8333, 0.6667, 0.1062], ["Ga", 0.8333, 0.1667, 0.1062], ["N", 0.1667, 0.6667, 0.1193], ["N", 0.3333, 1.0, 0.1193], ["N", 0.1667, 0.1667, 0.1193], ["N", 0.3333, 0.5, 0.1193], ["N", 0.5, 0.8333, 0.1193], ["N", 0.5, 0.3333, 0.1193], ["N", 0.6667, 0.6667, 0.1193], ["N", 0.8333, 1.0, 0.1193], ["N", 0.6667, 0.1667, 0.1193], ["N", 0.8333, 0.5, 0.1193], ["N", 0.0, 0.8333, 0.1193], ["N", 1.0, 0.3333, 0.1193], ["Ga", 0.1667, 0.6667, 0.1593], ["Ga", 0.3333, 1.0, 0.1593], ["Ga", 0.1667, 0.1667, 0.1593], ["Ga", 0.3333, 0.5, 0.1593], ["Ga", 0.5, 0.8333, 0.1593], ["Ga", 0.5, 0.3333, 0.1593], ["Ga", 0.6667, 0.6667, 0.1593], ["Ga", 0.8333, 1.0, 0.1593], ["Ga", 0.6667, 0.1667, 0.1593], ["Ga", 0.8333, 0.5, 0.1593], ["Ga", 0.0, 0.8333, 0.1593], ["Ga", 1.0, 0.3333, 0.1593], ["N", 0.0, 0.5, 0.1723], ["N", 0.1667, 0.8333, 0.1723], ["N", 0.0, 0.0, 0.1723], ["N", 0.1667, 0.3333, 0.1723], ["N", 0.3333, 0.6667, 0.1723], ["N", 0.3333, 0.1667, 0.1723], ["N", 0.5, 0.5, 0.1723], ["N", 0.6667, 0.8333, 0.1723], ["N", 0.5, 0.0, 0.1723], ["N", 0.6667, 0.3333, 0.1723], ["N", 0.8333, 0.6667, 0.1723], ["N", 0.8333, 0.1667, 0.1723], ["Ga", 0.0, 0.5, 0.2123], ["Ga", 0.1667, 0.8333, 0.2123], ["Ga", 0.0, 0.0, 0.2123], ["Ga", 0.1667, 0.3333, 0.2123], ["Ga", 0.3333, 0.6667, 0.2123], ["Ga", 0.3333, 0.1667, 0.2123], ["Ga", 0.5, 0.5, 0.2123], ["Ga", 0.6667, 0.8333, 0.2123], ["Ga", 0.5, 0.0, 0.2123], ["Ga", 0.6667, 0.3333, 0.2123], ["Ga", 0.8333, 0.6667, 0.2123], ["Ga", 0.8333, 0.1667, 0.2123], ["N", 0.1667, 0.6667, 0.2254], ["N", 0.3333, 1.0, 0.2254], ["N", 0.1667, 0.1667, 0.2254], ["N", 0.3333, 0.5, 0.2254], ["N", 0.5, 0.8333, 0.2254], ["N", 0.5, 0.3333, 0.2254], ["N", 0.6667, 0.6667, 0.2254], ["N", 0.8333, 1.0, 0.2254], ["N", 0.6667, 0.1667, 0.2254], ["N", 0.8333, 0.5, 0.2254], ["N", 0.0, 0.8333, 0.2254], ["N", 1.0, 0.3333, 0.2254], ["H", 0.3333, 1.0, 0.2463], ["H", 0.1667, 0.1667, 0.2463], ["H", 0.3333, 0.5, 0.2463], ["H", 0.5, 0.8333, 0.2463], ["H", 0.6667, 0.6667, 0.2463], ["H", 0.6667, 0.1667, 0.2463], ["H", 0.8333, 0.5, 0.2463], ["H", 0.0, 0.8333, 0.2463], ["H", 1.0, 0.3333, 0.2463], ["O", 0.6066, 0.4372, 0.8736], ["Nb", 0.5197, 0.316, 0.8391], ["O", 0.8841, 0.4543, 0.8722], ["O", 0.6918, 0.5392, 0.6609], ["Nb", 0.6599, 0.6718, 0.9443], ["O", 0.9919, 0.178, 0.6551], ["O", 0.4779, 0.9989, 0.9627], ["Nb", 0.8312, 0.6335, 0.8171], ["O", 0.9741, 0.0219, 0.6086], ["O", 0.1976, 0.5064, 0.6598], ["O", 0.3994, 0.8741, 0.8762], ["O", 0.1446, 0.9821, 0.6591], ["Nb", 0.7794, 0.5519, 0.8871], ["O", 0.4291, 0.2532, 0.9125], ["O", 0.5113, 0.6729, 0.917], ["O", 0.9228, 0.7455, 0.6985], ["O", 0.3801, 0.0764, 0.7533], ["Nb", 0.2012, 0.8102, 0.8856], ["O", 0.9044, 0.5342, 0.801], ["O", 0.1771, 0.3415, 0.6107], ["O", 0.0524, 0.7014, 0.9111], ["O", 0.6351, 0.1653, 0.9184], ["Nb", 0.9858, 0.9145, 0.687], ["Sr", 0.1229, 0.0499, 0.8185], ["O", 0.1276, 0.168, 0.9101], ["O", 0.3819, 0.6285, 0.7061], ["O", 0.0362, 0.5175, 0.6109], ["Nb", 0.2557, 0.6578, 0.6932], ["O", 0.5283, 0.5123, 0.6115], ["O", 0.4795, 0.7086, 0.8592], ["O", 0.0889, 0.0728, 0.7672], ["Nb", 0.454, 0.1169, 0.9394], ["O", 0.2988, 0.2851, 0.6591], ["O", 0.7499, 0.6727, 0.9094], ["O", 0.0299, 0.3318, 0.8502], ["Sr", 0.8573, 0.4998, 0.6896], ["O", 0.7718, 0.7294, 0.793], ["O", 0.2878, 0.7465, 0.9168], ["O", 0.6714, 0.825, 0.9624], ["O", 0.0475, 0.7634, 0.7503], ["Nb", 0.4373, 0.0573, 0.7903], ["O", 0.3478, 0.7892, 0.6589], ["O", 0.0606, 0.2774, 0.7255], ["O", 0.6169, 0.1212, 0.787], ["O", 0.6655, 0.9988, 0.6519], ["O", 0.6363, 0.4814, 0.8194], ["Nb", 0.744, 0.885, 0.793], ["Nb", 0.7891, 0.3043, 0.9355], ["O", 0.855, 0.6714, 0.8548], ["Nb", 0.3113, 0.1271, 0.6465], ["O", 0.7967, 0.4577, 0.9195], ["Nb", 0.0329, 0.2047, 0.9404], ["Nb", 0.0431, 0.4399, 0.8776], ["O", 0.0768, 0.6586, 0.6635], ["O", 0.8095, 0.674, 0.9632], ["O", 0.3319, 0.2283, 0.8598], ["O", 0.1638, 0.3372, 0.9617], ["Nb", 0.0065, 0.3998, 0.7443], ["O", 0.3473, 0.6922, 0.611], ["Nb", 0.1628, 0.6707, 0.6314], ["Nb", 0.9744, 0.1094, 0.7472], ["O", 0.4765, 0.1311, 0.6551], ["Nb", 0.8478, 0.0173, 0.6332], ["O", 0.1078, 0.5492, 0.7714], ["Nb", 0.6596, 0.1784, 0.6363], ["Nb", 0.5046, 0.8303, 0.6365], ["O", 0.3001, 0.9962, 0.9155], ["Nb", 0.1411, 0.6739, 0.9459], ["O", 0.3589, 0.1656, 0.964], ["O", 0.8431, 0.3784, 0.7356], ["O", 0.3982, 0.1899, 0.8084], ["O", 0.1679, 0.0007, 0.7116], ["O", 0.5137, 0.9843, 0.6112], ["O", 0.6214, 0.239, 0.8422], ["O", 0.8103, 0.1541, 0.6117], ["O", 0.2917, 0.8281, 0.7148], ["O", 0.847, 0.879, 0.6576], ["O", 0.3077, 0.1421, 0.6098], ["Nb", 0.1659, 0.3353, 0.6473], ["O", 0.2772, 0.6509, 0.9642], ["O", 0.2362, 0.4976, 0.8928], ["O", 0.6773, 0.0281, 0.8501], ["O", 0.9984, 0.0524, 0.9614], ["O", 0.6581, 0.2987, 0.6101], ["O", 0.2757, 0.8511, 0.7786], ["O", 0.93, 0.0013, 0.7131], ["O", 0.5691, 0.834, 0.8077], ["Nb", 0.0911, 0.7047, 0.782], ["O", 0.1715, 0.9546, 0.8713], ["O", 0.1696, 0.816, 0.6113], ["O", 0.1505, 0.8189, 0.965], ["O", 0.8244, 0.6852, 0.6113], ["O", 0.0931, 0.5332, 0.7128], ["O", 0.5207, 0.5175, 0.9625], ["O", 0.9611, 0.3158, 0.9138], ["O", 0.6608, 0.2954, 0.9634], ["O", 0.9477, 0.2431, 0.771], ["O", 0.1503, 0.6479, 0.865], ["Nb", 0.6715, 0.6373, 0.6349], ["O", 0.7799, 0.9665, 0.759], ["Sr", 0.8283, 0.2362, 0.817], ["Nb", 0.2694, 0.1396, 0.894], ["Nb", 0.2291, 0.9217, 0.7358], ["O", 0.0314, 0.7948, 0.8094], ["O", 0.7771, 0.2906, 0.661], ["O", 0.8613, 0.1981, 0.9603], ["O", 0.9865, 0.5044, 0.9613], ["Nb", 0.3899, 0.6774, 0.8934], ["O", 0.3995, 0.946, 0.8234], ["Nb", 0.5133, 0.8874, 0.8423], ["O", 0.5494, 0.7054, 0.6518], ["O", 0.8793, 0.014, 0.8144], ["O", 0.6826, 0.8515, 0.6108]]}, "definitions": "The barrier for holes is the channel's valence edge less the insulator's, and that for electrons is the insulator's conduction edge less the channel's. By our own rule, the glass's valence edge passes over one filled level for every 20 anions, which in oxides usually puts it 0.2 to 0.7 eV under the highest, and with nitrogen can put it further. Its conduction edge passes over up to as many empty levels that are spread over fewer than ten atoms.", "run_times": ["r²SCAN and HSE06 on the channel's crystal (4 atoms): 11 s on 16 vCPUs (Intel Xeon).", "melt, quench and vibrations of the glass with PET-MAD, 6 runs (97 atoms): 1,861 to 2,448 s each on 4 vCPUs (AMD EPYC).", "r²SCAN relaxation of the glass in the DFT code, 6 runs (97 atoms): 264 to 1,268 s each on 16 vCPUs (AMD EPYC, Intel Xeon).", "levels of the glass in the DFT code, once with HSE06 and twice with dielectric-dependent PBE0, 6 runs (97 atoms): 247 to 549 s each on 16 vCPUs (AMD EPYC).", "melt and quench of the insulator on the channel with PET-MAD, 10 runs (281 atoms): 1,310 to 5,133 s each on 16 vCPUs (AMD EPYC).", "r²SCAN relaxation of the stack in the DFT code, 10 runs (371 atoms): 496 to 934 s each on 16 vCPUs (AMD EPYC, Intel Xeon)."]}